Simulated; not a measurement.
{"fragment": "RuO", "formula": "RuO", "covered_by": "B*, 24 in the cell, or 23.6 a nm²", "face": "Ru(0001)", "about": "Part of a network of reactions for the thermal atomic layer deposition of Ru on itself. The slab was cut from the crystal at rev-vdW-DF2's lattice (a = 2.711, c = 4.276 Å), and is 6.4 Å thick, with its lowest 50% of atoms held. In rev-vdW-DF2's tests of this slab with Cl, CO and an adatom, a finer k-mesh than the energies' moved an energy of adsorption by up to 0.01 eV (0.5%), a wider cell (where the site was the same) by 0.01 eV (0.6%), and more held layers by 0.07 eV (3.3%), where the percentages are of those energies' mean size.", "method": "Plane-wave PAW DFT in our DFT code. rev-vdW-DF2 made the structures and vibrations, from starts that learned potentials proposed, and r²SCAN+rVV10, optB88-vdW and RPBE are single points on those structures. optB88-vdW is close kin to rev-vdW-DF2, so their agreement shows little. RPBE has no dispersion, so it binds large fragments too weakly, to the slab and to each other. A star marks what is adsorbed. Energies are electronic, with no zero-point energy unless they say so. PET-MAD ran with D3 dispersion. The slab is Ru64, with its lowest 32 atoms held, in a cell of 1.02 nm² by 22.5 Å, with a dipole correction. Its k-mesh is 2×2 shifted for structures and 3×3 shifted for energies, which are extrapolated from a Gaussian smearing of 0.2 eV. Each energy had a search for lower electronic states. rev-vdW-DF2's also tested for a magnet, and the other methods have spin only where it found one. In a bond or a structure the slab's atoms are marked (s) and the layer's (l), and z is from the slab's highest atom under the layer alone. Atoms count as bonded within 1.22 times the sum of their covalent radii plus 0.1 Å, and hollows of different stacking aren't told apart. Wavenumbers are with the slab held still, so by the reduced mass the stretch of a bond to one of its atoms is too low, by up to about half where that atom is much the lighter. The layer is held still too, so the stretch of a heavy atom's bond to one of its light atoms can be several times too low. The layer serves as the surface. Its atoms stay near their places in the lowest arrangement found in which all touch the slab, and none of the slab's moves by over about 1.8 Å. Each energy is taken against that layer alone. Whatever the equation names is added to the whole layer. Whether such a layer would form, or last at a process's temperature, isn't tested here.", "the_layer_alone_in_rev-vdW-DF2": {"copies_by_their_bonds": {"B to 3 Ru": 14, "B to 2 Ru": 7, "B to 1 Ru": 3}, "contacts_of_bonding_length_between_copies": {"B–B": 40}}, "known_errors": ["Against 9 binding energies of H, O and small molecules on Ru, Rh and Ir, derived from measurements, the mean absolute error was 0.33 eV (29% of the mean size) in rev-vdW-DF2, 0.49 (43%) in r²SCAN+rVV10, 0.33 (29%) in optB88-vdW and 0.29 (25%) in RPBE. In rev-vdW-DF2, all of them were too strong. RPBE's error is mostly that of NH₃ and two alkanes, which it binds too weakly or not at all. In rev-vdW-DF2, 7 differences between them of over 0.2 eV (0.61 on average) were 25% off, and 100% had the right sign. So rev-vdW-DF2 missed our pass mark (0.2 eV and 25%, with differences under 50% off and 85% right in sign). Trends between faces are barely tested. No measured case had a halogen, a precursor or a large ligand, or was on Mo or a compound.", "In all 26 whole reactions that were checked against tabulated enthalpies (of metal halides, carbonyls and RuO₄), all four methods put the way from the gaseous precursor to the film too far uphill, by a mean 1.6 to 1.9 eV a molecule (47% to 57% of the mean size). Their spread doesn't show this error, and how it's shared among the steps is unknown.", "That check is of clean faces. Among spectators only two values were checked, water's binding among O on Ru and CO's barrier to burning among O on Rh (with 0.44 of a layer, against the measured 0.5), and the mean absolute error was 0.18 eV (20% of the mean size) in rev-vdW-DF2, 0.33 (37%) in r²SCAN+rVV10, 0.18 (21%) in optB88-vdW and 0.27 (30%) in RPBE. These are too few for a pass.", "A lower arrangement may exist. A fragment that is no step's reactant has seldom had such a start.", "Of 161 random states and tops on covered faces, a search twice as long from another seed found one lower by over 0.1 eV for 29 (18%), by 1.12 eV at most, and only a higher one for 25. It found one for 1 of the 2 that had none.", "In 14 random cases with no spin in the narrower cells, VASP's r²SCAN+rVV10 gave the saddles' heights over their two ends within 0.008 eV of this program's on average (1.0% of their mean size), and 0.04 eV at worst."], "search": "The learned potential PET-MAD relaxed 40 starts, and then 16 changes to the lowest. Another learned potential relaxed the lowest again, with more starts. DFT relaxed 2 of the proposed structures.", "reaction": "Ru(solid) + H2O(g) → RuO* + H2(g)", "its_energy_eV": {"covered": {"rev-vdW-DF2": -0.82, "r²SCAN+rVV10": -0.94, "optB88-vdW": -0.95, "RPBE": -0.71, "range": "0.24 eV, 28% of their mean size (0.13 eV without RPBE)", "signs": "agree"}, "clean": {"rev-vdW-DF2": 1.22, "r²SCAN+rVV10": 1.3, "optB88-vdW": 1.08, "RPBE": 1.2}}, "rise_from_the_clean_face_eV": {"rev-vdW-DF2": -2.04, "r²SCAN+rVV10": -2.25, "optB88-vdW": -2.04, "RPBE": -1.91, "range": "0.34 eV, 17% of their mean size (0.21 eV without RPBE)", "signs": "agree"}, "in_rev-vdW-DF2": {"bonded": "Ru to 6 B and 1 Ru; O to 1 B", "bonded_on_the_clean_face": "Ru to 3 Ru", "bonds_to_the_slab_Å": {"Ru1–B(l)": [2.01, 2.08, 2.1, 2.21, 2.27, 2.32], "Ru1–Ru(s)": [2.83], "O2–B(l)": [1.27]}, "own_bonds_Å": {"Ru1–O2": 2.12}, "bader_charge_e": -1.23, "bader_charges_e": {"Ru1": 0.17, "O2": -1.4}, "work_function_eV": {"the_layer_alone": 5.31, "with_it": 5.22}, "structure_Å": "Ru1 0.00 0.00 2.57; O2 -1.50 -0.77 3.86; Ru(s) 0.23 0.20 -0.24; B(l) -1.40 0.88 1.31; B(l) 0.09 1.79 1.48; B(l) -1.97 -1.21 2.77; B(l) 1.67 0.95 1.48; B(l) 0.23 -1.47 1.22; B(l) 1.87 -0.74 1.53"}, "notes_on_the_results": {"doubts": ["RuO* moves an atom of the slab or the layer by 1.24 Å, so it doesn't simply lie on the face as that was cut."]}, "run_times": ["a search for a fragment's layers with the learned potential PET-MAD (88 atoms): 1,464 s on 16 vCPUs (AMD EPYC).", "anneals by molecular dynamics, and relaxations with a learned potential, and not DFT (88 atoms): 87 s on one shared H100.", "relaxations with a learned potential, and not DFT, 2 runs (88 to 90 atoms): 2 to 8 s each on one shared H100.", "rev-vdW-DF2 relaxation of a slab in our DFT code, 7 runs (88 to 90 atoms): 61 to 157 s each on 16 vCPUs (AMD EPYC).", "rev-vdW-DF2 single point on a slab in our DFT code, with a search for lower electronic states, 4 runs (88 to 90 atoms): 29 to 557 s each on 16 vCPUs (AMD EPYC, Intel Xeon).", "a search for a fragment's poses with the learned potential PET-MAD (90 atoms): 225 s on 16 vCPUs (Intel Xeon).", "r²SCAN+rVV10 single point on a slab in our DFT code, with a search for lower electronic states, 2 runs (88 to 90 atoms): 116 to 404 s each on 16 vCPUs (AMD EPYC, Intel Xeon).", "optB88-vdW single point on a slab in our DFT code, with a search for lower electronic states, 2 runs (88 to 90 atoms): 57 to 129 s each on 16 vCPUs (AMD EPYC, Intel Xeon).", "RPBE single point on a slab in our DFT code, with a search for lower electronic states, 2 runs (88 to 90 atoms): 31 to 120 s each on 16 vCPUs (AMD EPYC, Intel Xeon).", "rev-vdW-DF2 force constants of an adsorbate by finite differences in our DFT code (90 atoms): 331 s on 16 vCPUs (AMD EPYC)."]}